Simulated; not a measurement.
{"formula": "PdSnSe2", "space_group": "Pmn2_1", "property": "Bader charges", "method": {"name": "r²SCAN, with Bader's analysis of the density", "program": "our DFT code", "known_error": "In our tests on over 100 crystals, our DFT code's and VASP's mean charges of an element differed by 0.01 e in the median, and by about 0.3 e at most, in perchlorates, where our DFT code's match a calculation with all the electrons."}, "notes": ["Sites are numbered by element in the order of the structure's list, and are given only where an element's atoms differ by 0.05 e or more.", "A Bader charge is not an oxidation state: in a salt it's usually smaller, and in an alloy it also counts how the atoms share the space.", "Our own script averages the atoms' charges, and gives any maximum of the density on a bond between two like atoms of a non-metal or metalloid to those atoms.", "Electrons between the atoms, as in an electride, count as an atom's unless the density has a maximum there.", "The values leave out spin–orbit coupling."], "values": {"mean_charges_e": {"Pd": -0.03, "Sn": 1.02, "Se": -0.49}, "charges_of_unlike_sites_e": {"Se1": -0.64, "Se2": -0.35}, "mean_basin_volumes_Å3": {"Pd": 18.3, "Sn": 20.2, "Se": 24.9}}, "structure": {"cell": {"a": 4.009, "b": 8.708, "c": 5.053}, "sites": [["Pd", "2a", 0, 0.1766, 0], ["Sn", "2a", 0, 0.709, 0.1707], ["Se", "2a", 0, 0.3969, 0.3156], ["Se", "2a", 0, 0.9325, 0.7632]], "relaxed_in": "r²SCAN", "starting_structure": "a calculated one from the Alexandria database"}, "ground_state": {"method": "r²SCAN", "program": "our DFT code", "energy_above_hull_meV_per_atom": 39, "magnetic_order": "none"}, "run_times": {"this_property": ["Our DFT code, r²SCAN single point with Bader charges (8 atoms, 504 k-points): 41 s on 4 vCPUs (AMD EPYC)."]}}